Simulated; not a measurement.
{"formula": "Zn2VO(PO4)2", "space_group": "I4cm", "property": "altermagnetism and spin splitting", "method": {"name": "r²SCAN+U (U = 1 eV on V)", "program": "dft", "known_error": "Its classing of a given order agreed with a second analysis for all 137 antiferromagnets in our tests, and r²SCAN overstated the largest splitting by 40% in the one metal that we set against photoemission (Yang et al., arXiv:2405.12575)."}, "notes": ["These values belong to the calculated collinear order, which may well not be the real one, and another order would have others.", "The splittings leave out spin–orbit coupling, and are between each band and the same band of the other spin at its k-point. Bands are paired in order of energy, which understates a splitting where they cross.", "A mean splitting is over a k-mesh with points where symmetry allows no splitting, which in our tests made it typically 5% too low, and can hide most of a small one.", "The search can miss an order that alternates from cell to cell, which would be no altermagnet. In our tests on 166 altermagnets that such a search had put below all other sorts of order, a missed one cut that lead by over 25% in a quarter of them, and lay below the altermagnet in two.", "The remaining notes are on the crystal's structure and ground state.", "r²SCAN+U can choose the wrong magnetic order, or give one to a crystal that really has none.", "A U can give moments to a compound with one d electron that really has none, as it does the metal SrVO₃, and VO₂, whose ions really pair."], "structure": {"cell": {"a": 8.912, "c": 9.067}, "sites": [["Zn", "8c", 0.1182, 0.6182, 0], ["V", "4a", 0, 0, 0.1638], ["P", "8c", 0.1937, 0.6937, 0.6446], ["O", "4a", 0, 0, 0.338], ["O", "8c", 0.105, 0.605, 0.5274], ["O", "8c", 0.1493, 0.6493, 0.7969], ["O", "16d", 0.1355, 0.1729, 0.6119]], "relaxed_in": "r²SCAN+U (U = 1 eV on V)", "starting_structure": "a measured one from the Crystallography Open Database"}, "values": {"is_altermagnet": true, "largest_spin_moment_within_a_sphere_μB": 0.72, "wave_type": "g", "mean_splitting_in_the_top_1_eV_of_filled_states_eV": 0.001, "mean_splitting_in_the_bottom_1_eV_of_empty_states_eV": 0.0, "largest_splitting_in_those_filled_states_eV": 0.003, "is_clearly_below_other_sorts_of_order": false, "best_other_order_less_best_altermagnet_meV_per_magnetic_atom": 0.0}, "measured": ["Measured: ordered moment 0.66 μB (for V, 1.5 K, neutron powder diffraction)."], "ground_state": {"method": "r²SCAN+U", "program": "dft", "energy_above_hull_meV_per_atom": 5, "magnetic_order": "antiferromagnetic"}, "notes_on_the_results": {"notes": ["In the calculated order, spins are opposed in all of the V–V pairs at 4.53 Å and in all at 6.30 Å. The real crystal's pattern can be another.", "It is an altermagnet, of g-wave type. No translation or inversion takes one spin's atoms to the other's, but a mirror does. So the two spins' bands are split, with a sign that changes across four surfaces through Γ. Of the orders that were searched, the best that isn't an altermagnet lies within 0.5 meV per V of it, which is too close to rank. That compares the best order of each sort on the structure and k-points of the search's rougher runs, and so leaves out what each gains by relaxing. Some planes of its magnetic atoms lie 6.3 Å apart, and with the spins reversed in every other period across those it would be no altermagnet. With no atom moved, that order lies 0.6 meV per V higher. The energy that is given for the best other order counts that one too."]}, "run_times": {"this_property": ["r²SCAN+U single point (28 atoms, 32 k-points, spin-polarised): 50 s on 4 vCPUs (AMD EPYC).", "r²SCAN+U single point (56 atoms, 16 k-points, spin-polarised): 30 s on 16 vCPUs (AMD EPYC).", "Together these used 11 vCPU-minutes."]}}